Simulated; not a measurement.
{"molecule": "Ni(vtms)(CO)3", "what": "How tricarbonyl(vinyltrimethylsilane)nickel ionises, takes up an electron and breaks into ions, in the gas", "formula": "C8H12NiO3Si", "ligands": {"vtms": "vinyltrimethylsilane", "CO": "carbonyl"}, "about": "Each species is calculated as one molecule in vacuum, in its lowest form found. Molecules are chosen to fill series, and some have never been made.", "series": ["The ions of Ni(CO)3L (L neutral), in the gas", "Ions by the loss of L from Ni(CO)3L (L neutral), in the gas", "Ions by the loss of CO from Ni(CO)3L (L neutral), in the gas"], "method": {"program": "PySCF 2.15.1, with density fitting. Our own code converges most of its orbitals, by direct minimisation, moves the atoms, and does some of its sums in a faster order.", "structures": "Relaxed in ωB97X-D3(BJ) and def2-TZVP (def2-SVP on C and H past 12 atoms), with core potentials beyond Kr, and with diffuse s and p functions for an anion. Differences of its forces gave the harmonic vibrations. Hirshfeld's charges and spins rest on spherical, spin-restricted Hartree–Fock atoms in their ground configurations, with fractional fillings.", "search": "A neutral's shapes, conformers and spins were searched with the learned potential OrbMol-v2, and then with DFT. Each ion was relaxed in its likely spins, first in def2-SVP, from the neutral's structure, from forms that the potential proposed and, with up to 8 atoms, from stretched and bent ones. It's the lowest form that any start reached, even if its bonds changed. Other isomers weren't searched for, and may lie lower. For Ni(vtms)(CO)3⁻, a low form with other bonds that the search had passed over was then tried in ωB97M-V. Whatever its spin, such a further form is given only if, with the shared terms, it's over 0.05 eV below the first in ωB97M-V, and below it in another functional too.", "energies": "Differences of single points on those structures, with all electrons and scalar relativity (X2C), in x2c-TZVPPall with diffuse s, p and d functions (on H, x2c-TZVPall with a diffuse s). Each electronic state is the lowest found in ωB97X-D3(BJ), and the other methods start from it. Open shells are unrestricted, and so is a singlet where that was found to lower it. The main method is ωB97M-V, whose VV10 term is added after convergence, and B2GP-PLYP is a double hybrid. Each species has the spin that is lowest in ωB97M-V, unless all three other functionals put another lower. PBE0, and r²SCAN more so, tend to spread a hole or an extra electron too widely, which makes such ions too stable. An anion counts only if it holds its electron, in ωB97M-V and at its own structure, since the energy of one that doesn't depends on the basis.", "shared_terms": "Every method's value includes the same spin–orbit shift, from two-component X2C with Boettger's screening, in a split-valence basis, with 30% exact and 70% non-collinear Slater exchange, whose spin part is scaled where a transition metal's spin would otherwise change. In tests that scaling itself lowered a state by up to 0.14 eV (2% of an ionisation energy), and which states had it isn't recorded. The shift can also miss much of a degenerate level's lowering, which matters most in small radicals of heavy metals. Adiabatic values and thresholds are for 0 K, with the same unscaled zero-point energies. Vertical ones have none. An affinity is positive where the anion lies below the neutral.", "neutrals_whose_search_was_refined_in_PBE0-D3(BJ)_in_dft": ["Ni(vtms)(CO)3", "Ni(CO)3", "SiMe3(vinyl)", "Ni(vtms)(CO)2", "CO"]}, "checks_against_measurements": ["On 24 measured vertical ionisation energies of transition metals' compounds (d⁰ and d¹⁰ halides and oxides, metallocenes and two carbonyls), ωB97M-V is off by a mean of 0.22 eV (2.3%), which passes the limit of 5% that was set beforehand, as do its trends. It had no case like this one, so this counts as unchecked.", "On 23 measured adiabatic ionisation energies of transition metals' compounds (small oxides, carbonyls, Cp compounds and three monofluorides), ωB97M-V is off by a mean of 0.22 eV (2.9%), which passes the limit of 5% that was set beforehand, as do its trends. It had no case like this one, so this counts as unchecked.", "On 36 measured adiabatic electron affinities of transition metals' compounds (mostly oxides and carbonyls, with only two halides), ωB97M-V is off by a mean of 0.20 eV (9.8%), which passes the limit of 12% that was set beforehand, as do its trends. It had no case like this one, so this counts as unchecked.", "On 14 measured vertical detachment energies (two thirds of them of metal halides' closed-shell anions), ωB97M-V is off by a mean of 0.13 eV (2.7%), but that is too few to judge. It gave no value for 1 more. Its mean signed error is -2.0%, and its largest is 0.22 eV. Its differences between related molecules are 17% off, and 5 of the 5 that are clearly not zero have the right sign. The other methods' mean errors are PBE0-D3(BJ) 11.1% on 14, r²SCAN-D4 15.0% on 14, B2GP-PLYP-D3(BJ) 5.4% on 14, CCSD(T) 1.2% on 14.", "On 16 measured thresholds of dissociative ionisation (of halomethanes, three hydrides and three carbonyls), ωB97M-V is off by a mean of 0.25 eV (2.1%), which passes the limit of 3% that was set beforehand, as do its trends. It had no case like this one, so this counts as unchecked.", "Vertical affinities and the other thresholds have no check of their own."], "check_of_the_search": "120 of these molecules, of up to 25 atoms, were drawn at random and calculated again from other starts, with twice the search. Of 63 main-group ones, 59 kept their ionisation energies and adiabatic affinity within 0.05 eV (about 0.5% of an ionisation energy), and in 1 a value changed by over 0.2 eV or only one search found the ion. Of 57 with a transition metal, 54 kept their ionisation energies and adiabatic affinity within 0.05 eV (about 0.5% of an ionisation energy), and in none a value changed by over 0.2 eV or only one search found the ion.", "check_in_a_second_code": "Psi4 1.11 repeated ωB97M-V's single points for 56 small molecules drawn at random, from its own first guess and with no search for the electronic state. Of 99 adiabatic ionisation energies and affinities, 88 agree within 0.02 eV (about 0.2% of an ionisation energy, or 1% of an affinity), and 9 differ by over 0.1 eV. In 8 of those Psi4's total energies are the higher, as they would be if it stopped in a higher state. The median difference is 0.3 meV. ", "doubts": ["Some of these results are doubtful; see the notes after them."], "ionisation": {"vertical_ionisation_energy": {"eV": {"ωB97M-V": 7.52, "PBE0-D3(BJ)": 7.62, "r²SCAN-D4": 8.09, "B2GP-PLYP-D3(BJ)": 9.63}, "agreement": "They agree on its sign, and span 2.11 eV (28% of ωB97M-V's).", "of_which_eV": {"spin–orbit": 0.0}}, "adiabatic_ionisation_energy": {"eV": {"ωB97M-V": 6.99, "PBE0-D3(BJ)": 7.24, "r²SCAN-D4": 8.01, "B2GP-PLYP-D3(BJ)": 9.38}, "agreement": "They agree on its sign, and span 2.39 eV (34% of ωB97M-V's).", "of_which_eV": {"zero-point": -0.02, "spin–orbit": 0.0}}, "the_ion's_relaxation_from_the_neutral's_structure_in_ωB97M-V_eV": -0.51, "the_orbital_that_is_emptied_in_ωB97M-V": {"percent_on": {"Ni 3d": 76, "C 2p": 9, "C 2s": 6, "O 2p": 4, "beyond the free atoms' filled and partly filled shells": 5}, "rms_radius_Å": 1.2, "without_that_electron_it_is_a": "doublet"}}, "attachment": {"adiabatic_electron_affinity": {"the_ion_is": "rearranged", "eV": {"ωB97M-V": 0.1, "PBE0-D3(BJ)": 0.42, "r²SCAN-D4": 0.63, "B2GP-PLYP-D3(BJ)": -0.6}, "agreement": "They disagree on its sign, and span 1.23 eV (1230% of ωB97M-V's).", "of_which_eV": {"zero-point": 0.11, "spin–orbit": 0.0}}, "anion's_vertical_detachment_energy": {"the_ion_is": "rearranged", "eV": {"ωB97M-V": 1.15, "PBE0-D3(BJ)": 1.34, "r²SCAN-D4": 1.48, "B2GP-PLYP-D3(BJ)": 0.46}, "agreement": "They agree on its sign, and span 1.02 eV (89% of ωB97M-V's).", "of_which_eV": {"spin–orbit": 0.0}}, "the_extra_electron's_orbital_in_the_relaxed_anion_in_ωB97M-V": {"percent_on": {"C 2p": 78, "O 2p": 7, "beyond the free atoms' filled and partly filled shells": 6}, "rms_radius_Å": 2.4, "without_that_electron_it_is_a": "singlet"}, "notes": ["At the neutral's structure, Ni(vtms)(CO)3⁻ isn't bound in these calculations, so no vertical affinity is given.", "Ni(vtms)(CO)3⁻ has 1 stretched or broken Ni–C bond (2.90 Å).", "A spectrum is unlikely to show the adiabatic value, since that form is so unlike the neutral, and a barrier may lie between them.", "In the search's def2-SVP, the lowest form with the neutral's bonds is a doublet 0.1 eV higher, which may not be a minimum."]}, "breaking": {"a_threshold_is": "The least energy that an electron has to bring, for two parts at rest in their lowest forms. An ion can appear later than that, since no barrier or rate of breaking is calculated, and attachment happens only at the molecule's resonances, which aren't calculated either. A negative threshold means that the step gives out energy. To break a bond into neutrals or an ion pair, an electron usually has to excite the molecule first, which can take several eV more than the energy given. Only the breaks that are listed were calculated, and another, such as one within a ligand or the loss of H2 or HX, may need less.", "breaks": [{"parts": [{"species": "Ni(CO)3", "name": "tricarbonylnickel", "spins": {"Ni(CO)3": "singlet", "Ni(CO)3⁺": "doublet", "Ni(CO)3⁻": "doublet"}, "in_ωB97M-V_eV": {"adiabatic ionisation energy": 7.57, "adiabatic electron affinity": 0.89}}, {"species": "SiMe3(vinyl)", "name": "vinyltrimethylsilane", "spins": {"SiMe3(vinyl)": "singlet", "SiMe3(vinyl)⁺": "doublet"}, "in_ωB97M-V_eV": {"adiabatic ionisation energy": 9.09}, "notes": ["No form of SiMe3(vinyl)⁻ was found that holds its electron and lies less than 1 eV above SiMe3(vinyl), in ωB97X-D3(BJ) and without zero-point energy."]}], "thresholds": [{"bond dissociation energy at 0 K": "Ni(vtms)(CO)3 → Ni(CO)3 + SiMe3(vinyl)", "eV": {"ωB97M-V": 0.75, "PBE0-D3(BJ)": 0.8, "r²SCAN-D4": 0.99, "B2GP-PLYP-D3(BJ)": 1.29}, "agreement": "They agree on its sign, and span 0.54 eV (72% of ωB97M-V's).", "of_which_eV": {"zero-point": -0.08, "spin–orbit": 0.0}}, {"dissociative ionisation": "e⁻ + Ni(vtms)(CO)3 → Ni(CO)3⁺ + SiMe3(vinyl) + 2 e⁻", "eV": {"ωB97M-V": 8.32, "PBE0-D3(BJ)": 8.65, "r²SCAN-D4": 9.64, "B2GP-PLYP-D3(BJ)": 10.86}, "agreement": "They agree on its sign, and span 2.54 eV (31% of ωB97M-V's).", "of_which_eV": {"zero-point": -0.1, "spin–orbit": 0.0}, "dissociation_energy_of_Ni(vtms)(CO)3⁺_into_these_in_ωB97M-V_eV": 1.33}, {"dissociative ionisation": "e⁻ + Ni(vtms)(CO)3 → Ni(CO)3 + SiMe3(vinyl)⁺ + 2 e⁻", "eV": {"ωB97M-V": 9.84, "PBE0-D3(BJ)": 9.7, "r²SCAN-D4": 9.77, "B2GP-PLYP-D3(BJ)": 10.44}, "agreement": "They agree on its sign, and span 0.74 eV (8% of ωB97M-V's).", "of_which_eV": {"zero-point": -0.16, "spin–orbit": 0.0}, "dissociation_energy_of_Ni(vtms)(CO)3⁺_into_these_in_ωB97M-V_eV": 2.85}, {"dissociative attachment": "e⁻ + Ni(vtms)(CO)3 → Ni(CO)3⁻ + SiMe3(vinyl)", "eV": {"ωB97M-V": -0.14, "PBE0-D3(BJ)": -0.4, "r²SCAN-D4": -0.48, "B2GP-PLYP-D3(BJ)": 0.41}, "agreement": "They disagree on its sign, and span 0.89 eV (636% of ωB97M-V's).", "of_which_eV": {"zero-point": -0.09, "spin–orbit": 0.0}, "dissociation_energy_of_Ni(vtms)(CO)3⁻_into_these_in_ωB97M-V_eV": -0.04}, {"ion pair": "e⁻ + Ni(vtms)(CO)3 → Ni(CO)3⁻ + SiMe3(vinyl)⁺ + e⁻", "eV": {"ωB97M-V": 8.95, "PBE0-D3(BJ)": 8.5, "r²SCAN-D4": 8.29, "B2GP-PLYP-D3(BJ)": 9.56}, "agreement": "They agree on its sign, and span 1.27 eV (14% of ωB97M-V's).", "of_which_eV": {"zero-point": -0.17, "spin–orbit": 0.0}}]}, {"parts": [{"species": "Ni(vtms)(CO)2", "name": "dicarbonyl(vinyltrimethylsilane)nickel", "spins": {"Ni(vtms)(CO)2": "singlet", "Ni(vtms)(CO)2⁺": "doublet", "Ni(vtms)(CO)2⁻": "doublet"}, "in_ωB97M-V_eV": {"adiabatic ionisation energy": 7.07, "adiabatic electron affinity": 0.38}}, {"species": "CO", "name": "carbon monoxide", "spins": {"CO": "singlet", "CO⁺": "doublet"}, "in_ωB97M-V_eV": {"adiabatic ionisation energy": 14.21}, "notes": ["No form of CO⁻ was found that holds its electron and lies less than 1 eV above CO, in ωB97X-D3(BJ) and without zero-point energy."]}], "thresholds": [{"bond dissociation energy at 0 K": "Ni(vtms)(CO)3 → Ni(vtms)(CO)2 + CO", "eV": {"ωB97M-V": 0.55, "PBE0-D3(BJ)": 0.68, "r²SCAN-D4": 0.94, "B2GP-PLYP-D3(BJ)": 1.26}, "agreement": "They agree on its sign, and span 0.71 eV (129% of ωB97M-V's).", "of_which_eV": {"zero-point": -0.08, "spin–orbit": 0.0}}, {"dissociative ionisation": "e⁻ + Ni(vtms)(CO)3 → Ni(vtms)(CO)2⁺ + CO + 2 e⁻", "eV": {"ωB97M-V": 7.63, "PBE0-D3(BJ)": 7.99, "r²SCAN-D4": 8.89, "B2GP-PLYP-D3(BJ)": 10.18}, "agreement": "They agree on its sign, and span 2.55 eV (33% of ωB97M-V's).", "of_which_eV": {"zero-point": -0.1, "spin–orbit": -0.01}, "dissociation_energy_of_Ni(vtms)(CO)3⁺_into_these_in_ωB97M-V_eV": 0.63}, {"dissociative ionisation": "e⁻ + Ni(vtms)(CO)3 → Ni(vtms)(CO)2 + CO⁺ + 2 e⁻", "eV": {"ωB97M-V": 14.77, "PBE0-D3(BJ)": 14.66, "r²SCAN-D4": 14.77, "B2GP-PLYP-D3(BJ)": 15.29}, "agreement": "They agree on its sign, and span 0.63 eV (4% of ωB97M-V's).", "of_which_eV": {"zero-point": -0.08, "spin–orbit": 0.0}, "dissociation_energy_of_Ni(vtms)(CO)3⁺_into_these_in_ωB97M-V_eV": 7.78}, {"dissociative attachment": "e⁻ + Ni(vtms)(CO)3 → Ni(vtms)(CO)2⁻ + CO", "eV": {"ωB97M-V": 0.18, "PBE0-D3(BJ)": 0.08, "r²SCAN-D4": 0.17, "B2GP-PLYP-D3(BJ)": 0.96}, "agreement": "They agree on its sign, and span 0.88 eV (489% of ωB97M-V's).", "of_which_eV": {"zero-point": -0.15, "spin–orbit": 0.0}, "dissociation_energy_of_Ni(vtms)(CO)3⁻_into_these_in_ωB97M-V_eV": 0.28}, {"ion pair": "e⁻ + Ni(vtms)(CO)3 → Ni(vtms)(CO)2⁻ + CO⁺ + e⁻", "eV": {"ωB97M-V": 14.39, "PBE0-D3(BJ)": 14.06, "r²SCAN-D4": 14.0, "B2GP-PLYP-D3(BJ)": 14.99}, "agreement": "They agree on its sign, and span 0.99 eV (7% of ωB97M-V's).", "of_which_eV": {"zero-point": -0.14, "spin–orbit": 0.0}}]}], "notes": ["In ωB97M-V the lowest dissociative ionisation here is e⁻ + Ni(vtms)(CO)3 → Ni(vtms)(CO)2⁺ + CO + 2 e⁻, at 7.63 eV. It's the lowest in the other methods too.", "In ωB97M-V the lowest dissociative attachment here is e⁻ + Ni(vtms)(CO)3 → Ni(CO)3⁻ + SiMe3(vinyl), at -0.14 eV. It's the lowest in the other methods too."]}, "structures": [{"species": "Ni(vtms)(CO)3", "spin": "singlet", "in_ωB97X-D3(BJ)": {"parts": [{"part": "Ni", "count": 1, "Hirshfeld_charge_e": -0.04}, {"part": "vtms", "count": 1, "distances_Å": {"Ni–C": [2.143, 2.15]}, "Hirshfeld_charge_e": 0.03}, {"part": "CO", "count": 2, "distances_Å": {"Ni–C": 1.814}, "Hirshfeld_charge_e": 0.01}, {"part": "CO", "count": 1, "distances_Å": {"Ni–C": 1.843}, "Hirshfeld_charge_e": 0.01}], "angles_degrees": {"C–Ni–C": [109, 110], "C–Ni–vtms": [109, 110, 111]}, "zero_point_energy_eV": 4.917, "atoms_Å": "Ni 0.000 0.000 0.000; C -0.480 1.521 -1.431; C -1.625 1.204 -0.729; Si -3.002 0.127 -1.406; C -3.482 -1.243 -0.225; C -2.512 -0.575 -3.070; C -4.487 1.250 -1.637; H -0.275 1.072 -2.407; H 0.112 2.408 -1.186; H -1.882 1.864 0.109; H -3.703 -0.844 0.777; H -4.389 -1.753 -0.589; H -2.687 -1.997 -0.120; H -3.345 -1.176 -3.471; H -2.306 0.230 -3.793; H -1.629 -1.229 -3.024; H -5.344 0.693 -2.049; H -4.805 1.690 -0.677; H -4.256 2.077 -2.327; C -0.788 -0.291 1.607; O -1.273 -0.472 2.622; C 0.112 -1.585 -0.934; O 0.239 -2.595 -1.445; C 1.682 0.639 0.272; O 2.738 1.028 0.448"}}, {"species": "Ni(vtms)(CO)3⁺", "spin": "doublet", "⟨S²⟩_in_ωB97M-V": 0.76, "starts_relaxed": {"by the learned potential": 28, "by DFT": 3}, "in_ωB97X-D3(BJ)": {"parts": [{"part": "Ni", "count": 1, "Hirshfeld_charge_e": 0.16, "Hirshfeld_spin": 0.95}, {"part": "vtms", "count": 1, "distances_Å": {"Ni–C": [2.302, 2.311]}, "Hirshfeld_charge_e": 0.27, "Hirshfeld_spin": 0.01}, {"part": "CO", "count": 3, "distances_Å": {"Ni–C": 1.972}, "Hirshfeld_charge_e": 0.18, "Hirshfeld_spin": 0.01}], "angles_degrees": {"C–Ni–C": [98, 100, 117], "C–Ni–vtms": [112, 114]}, "zero_point_energy_eV": 4.892, "atoms_Å": "Ni 0.000 0.000 0.000; C 0.955 2.087 0.265; C 0.739 1.571 1.512; Si 2.084 0.770 2.600; C 2.322 1.937 4.028; C 1.494 -0.894 3.216; C 3.640 0.611 1.582; H 1.922 1.971 -0.238; H 0.241 2.767 -0.218; H -0.206 1.852 2.003; H 1.397 2.053 4.615; H 3.102 1.554 4.706; H 2.636 2.935 3.684; H 2.210 -1.275 3.962; H 0.517 -0.817 3.720; H 1.422 -1.659 2.428; H 3.526 -0.006 0.678; H 4.425 0.140 2.195; H 4.018 1.599 1.275; C -0.646 0.302 -1.838; O -1.028 0.475 -2.880; C -1.194 -1.001 1.205; O -1.890 -1.585 1.866; C 1.335 -1.394 -0.407; O 2.106 -2.178 -0.628"}}, {"species": "Ni(vtms)(CO)3⁻", "spin": "doublet", "⟨S²⟩_in_ωB97M-V": 0.77, "starts_relaxed": {"by the learned potential": 28, "by DFT": 3}, "in_ωB97X-D3(BJ)": {"parts": [{"part": "Ni", "count": 1, "Hirshfeld_charge_e": -0.1, "Hirshfeld_spin": 0.03}, {"part": "vtms", "count": 1, "distances_Å": {"Ni–C": [2.149, 2.904]}, "Hirshfeld_charge_e": -0.48, "Hirshfeld_spin": 0.73}, {"part": "CO", "count": 2, "distances_Å": {"Ni–C": 1.795}, "Hirshfeld_charge_e": -0.12, "Hirshfeld_spin": 0.06}, {"part": "CO", "count": 1, "distances_Å": {"Ni–C": 1.787}, "Hirshfeld_charge_e": -0.16, "Hirshfeld_spin": 0.1}], "angles_degrees": {"C–Ni–C": [115, 116], "C–Ni–vtms": [92, 103, 111]}, "zero_point_energy_eV": 4.807, "atoms_Å": "Ni 0.000 0.000 0.000; C 0.015 1.237 -1.757; C -1.334 1.715 -1.927; Si -2.687 0.759 -2.685; C -3.774 -0.175 -1.450; C -2.021 -0.509 -3.910; C -3.873 1.906 -3.616; H 0.381 0.543 -2.528; H 0.769 2.005 -1.528; H -1.605 2.619 -1.360; H -4.200 0.523 -0.709; H -4.609 -0.693 -1.955; H -3.183 -0.921 -0.898; H -2.845 -1.064 -4.391; H -1.429 -0.015 -4.699; H -1.371 -1.239 -3.404; H -4.739 1.353 -4.021; H -4.258 2.688 -2.939; H -3.360 2.409 -4.451; C -1.209 0.740 1.101; O -1.993 1.232 1.786; C -0.404 -1.625 -0.620; O -0.642 -2.670 -1.052; C 1.711 0.246 0.450; O 2.826 0.493 0.628"}}], "notes_on_the_results": {"doubts": ["ωB97M-V lies 0.37 eV outside the other functionals' range for e⁻ + Ni(vtms)(CO)3 → Ni(vtms)(CO)2⁺ + CO + 2 e⁻ (and over 0.3 eV for 1 more threshold), so the main value is unsure. In smaller compounds of transition metals where it did so, CCSD(T) usually lay towards the others.", "The double hybrid lies 1.54 eV outside the other functionals' range for the vertical ionisation energy (and over 0.6 eV for the anion's vertical detachment energy, the adiabatic electron affinity, the adiabatic ionisation energy and 5 thresholds). Either side may be wrong, as where one determinant describes a species badly.", "In the reference determinant of B2GP-PLYP-D3(BJ), Ni(vtms)(CO)3⁻ is a mixture of spins (⟨S²⟩ is 1.09, against 0.75 for a pure doublet), which makes B2GP-PLYP-D3(BJ) less sure.", "In the reference determinant of B2GP-PLYP-D3(BJ), Ni(CO)3⁻ is a mixture of spins (⟨S²⟩ is 0.99, against 0.75 for a pure doublet), which makes B2GP-PLYP-D3(BJ) less sure."]}, "run_times": ["ωB97X-D3(BJ) relaxations of a neutral species, with its vibrations, and its single points in four functionals and with spin–orbit coupling, and its ions at that structure, its Hartree–Fock orbitals and its dipole in small fields, in PySCF, 2 runs (23 to 25 atoms): 1,225 to 1,730 s each on 16 vCPUs (AMD EPYC).", "search over the ions' shapes, conformers and spins, with the learned potential OrbMol-v2, 4 runs (7 to 25 atoms): 24 to 166 s each on 4 vCPUs (AMD EPYC).", "ωB97X-D3(BJ) relaxations of a cation, with its vibrations, and its single points in four functionals and with spin–orbit coupling, in PySCF, 2 runs (23 to 25 atoms): 2,700 to 3,692 s each on 16 vCPUs (AMD EPYC).", "ωB97X-D3(BJ) relaxations of an anion, with its vibrations, and its single points in four functionals and with spin–orbit coupling, in PySCF, 2 runs (23 to 25 atoms): 2,127 to 4,171 s each on 16 vCPUs (AMD EPYC, Intel Xeon).", "ωB97X-D3(BJ) relaxations of an anion, with a single point in ωB97M-V, in PySCF (25 atoms): 454 s on 8 vCPUs (AMD EPYC).", "ωB97X-D3(BJ) relaxations of a neutral species, with its vibrations, and its single points in four functionals and with spin–orbit coupling, and its ions at that structure, its Hartree–Fock orbitals and its dipole in small fields, in PySCF, 2 runs (7 to 18 atoms): 507 to 522 s each on 8 vCPUs (AMD EPYC).", "ωB97X-D3(BJ) relaxations of a cation, with its vibrations, and its single points in four functionals and with spin–orbit coupling, in PySCF, 2 runs (7 to 18 atoms): 427 to 1,022 s each on 8 vCPUs (AMD EPYC, Intel Xeon).", "ωB97X-D3(BJ) relaxations of an anion, with its vibrations, and its single points in four functionals and with spin–orbit coupling, in PySCF (7 atoms): 696 s on 8 vCPUs (Intel Xeon).", "ωB97X-D3(BJ) relaxations of an anion, in PySCF (18 atoms): 244 s on 8 vCPUs (AMD EPYC).", "ωB97X-D3(BJ) relaxations of a neutral species, with its vibrations, and its single points in four functionals and with spin–orbit coupling, and its ions at that structure, its Hartree–Fock orbitals and its dipole in small fields, in PySCF (2 atoms): 21 s on 4 vCPUs (AMD EPYC).", "ωB97X-D3(BJ) relaxations of a cation, with its vibrations, and its single points in four functionals and with spin–orbit coupling, in PySCF (2 atoms): 26 s on 4 vCPUs (AMD EPYC).", "ωB97X-D3(BJ) relaxations of an anion, in PySCF (2 atoms): 14 s on 4 vCPUs (AMD EPYC)."]}